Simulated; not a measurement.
{"formula": "Ga5P3Te3", "space_group": "Pmm2", "property": "lattice thermal conductivity", "of": {"temperature_K": 300}, "method": {"name": "the phonons' Boltzmann equation with three-phonon, four-phonon and isotope scattering but none by electrons, and wave-like tunnelling between branches, on forces from r²SCAN+rVV10", "program": "The DFT code, phono3py 4.13 and FourPhonon 1.3, with our own scripts for the force constants", "known_error": "In our test of r²SCAN near 300 K on 44 crystals that are bonded in three dimensions, it lay typically 13% above single crystals' measured values and 50% above polycrystals', and one in ten was off by a factor of 2. None of those was a metal or a magnet, or held hydrogen."}, "notes": ["The crystal is taken as perfectly ordered, and any mixing of its elements on one kind of site, as in a solid solution, would usually lower the conductivity, and greatly if their masses differ widely.", "The conductivity is a mean over directions, for the perfect lattice as it is at 0 K, whether or not that survives to this temperature.", "The force constants were fitted to the forces in 128 randomly displaced supercells, without the long-range forces of Born charges, which need a gap.", "The strongest bonds set the cubic forces' share, which says little of a loosely held atom.", "The carriers' medians are weighted by the heat that each mode carries, and that of the free path needn't be the product of the other two. These medians follow whichever modes still carry the heat, so more scattering can raise them.", "The carriers' speed along a direction is only its part that way, and the figures that name no direction are of the mean.", "Branches are counted from the lowest at each wavevector.", "The phonons' mesh has 825 wavevectors, and a listed mode's share of the heat is that of all its equivalent wavevectors together. The modes nearest Γ also stand for the longer waves that the mesh misses, so their shares, and those of the lowest frequencies, depend on the mesh.", "Tunnelling between branches is in the conductivity, and is left out of the shares of the heat and of the medians.", "The grains' walls are taken to scatter every phonon. The values by axis within one grain include tunnelling.", "An element's sites are numbered in the order in which the structure lists them.", "The heat capacity and the diffusivity too are the vibrations' alone.", "The supercells' electrons are smeared by 0.2 eV, which weakens any anomaly that comes from the Fermi surface.", "Wavevectors q are in the reciprocal axes of the conventional cell.", "The values leave out spin–orbit coupling."], "caution": "The crystal's structure or ground state is in some doubt; see the notes after the results.", "structure": {"cell": {"a": 3.973, "b": 12.002, "c": 5.649}, "sites": [["Ga", "1a", 0, 0, 0], ["Ga", "2g", 0, 0.324, 0.0392], ["Ga", "2h", 0.5, 0.1524, 0.4984], ["P", "1c", 0.5, 0, 0.7608], ["P", "2g", 0, 0.1561, 0.2604], ["Te", "1b", 0, 0.5, 0.2984], ["Te", "2h", 0.5, 0.3396, 0.7377]], "relaxed_in": "r²SCAN+rVV10", "starting_structure": "a calculated one, made by putting other elements into a structure from the Materials Project or the Crystallography Open Database and relaxing it with the learned potential PET-OMat"}, "values": {"conductivity_W_per_m_K": 7.8, "conductivity_by_axis_W_per_m_K": {"a": 12, "b": 5.4, "c": 5.6}, "isotopically_pure_conductivity_W_per_m_K": 8.2, "conductivity_in_100_nm_grains_W_per_m_K": 4.7, "conductivity_by_axis_within_one_100_nm_grain_W_per_m_K": {"a": 8.0, "b": 2.9, "c": 3.2}, "frequency_below_which_heat_is_carried_in_100_nm_grains_cm-1": {"50%": 63, "90%": 126}, "percent_of_heat_by_the_lowest_three_branches_in_100_nm_grains": 38, "lattice_thermal_diffusivity_mm2_per_s": 5.0, "isochoric_heat_capacity_MJ_per_m3_K": 1.55, "heat_carriers": {"median_free_path_nm": 55, "median_speed_km_per_s": 1.8, "median_lifetime_ps": 33, "percent_of_heat_capacity_that_carries_half_the_heat": 2.8}, "heat_carriers_along_the_best_direction": {"median_speed_km_per_s": 1.5, "median_lifetime_ps": 27, "percent_of_heat_capacity_that_carries_half_the_heat": 2.9}, "heat_carriers_along_the_worst_direction": {"median_speed_km_per_s": 1.5, "median_lifetime_ps": 41, "percent_of_heat_capacity_that_carries_half_the_heat": 0.57}, "frequency_below_which_heat_is_carried_cm-1": {"50%": 54, "90%": 111}, "percent_of_heat_by_frequency_cm-1": {"0 to 20": 10, "20 to 40": 22, "40 to 60": 28, "60 to 80": 17, "80 to 100": 9, "100 to 120": 6, "120 to 140": 3, "over 140": 5}, "percent_of_heat_by_branch": {"1": 20, "2": 19, "3": 11, "4": 9, "5": 6, "6": 9, "7 to 33": 26}, "modes_that_carry_the_most_heat": [{"branch": 1, "at": "q = (1/15, 1/5, 1/11)", "equivalent_wavevectors": 8, "frequency_cm-1": 21, "speed_km_per_s": 2.4, "lifetime_ps": 110, "percent_of_heat": 1.9}, {"branch": 3, "at": "q = (0, 1/5, 0)", "equivalent_wavevectors": 2, "frequency_cm-1": 25, "speed_km_per_s": 4.4, "lifetime_ps": 94, "percent_of_heat": 1.8}, {"branch": 4, "at": "q = (0, 1/5, 1/11)", "equivalent_wavevectors": 4, "frequency_cm-1": 37, "speed_km_per_s": 4.4, "lifetime_ps": 53, "percent_of_heat": 1.7}, {"branch": 1, "at": "q = (0, 1/5, 1/11)", "equivalent_wavevectors": 4, "frequency_cm-1": 18, "speed_km_per_s": 2.2, "lifetime_ps": 200, "percent_of_heat": 1.6}, {"branch": 2, "at": "q = (1/15, 0, 0)", "equivalent_wavevectors": 2, "frequency_cm-1": 17, "speed_km_per_s": 3.0, "lifetime_ps": 170, "percent_of_heat": 1.5}, {"branch": 3, "at": "q = (0, 0, 1/11)", "equivalent_wavevectors": 2, "frequency_cm-1": 23, "speed_km_per_s": 4.2, "lifetime_ps": 78, "percent_of_heat": 1.3}, {"branch": 2, "at": "q = (1/15, 1/5, 0)", "equivalent_wavevectors": 4, "frequency_cm-1": 23, "speed_km_per_s": 2.8, "lifetime_ps": 84, "percent_of_heat": 1.1}, {"branch": 1, "at": "q = (0, 0, 1/11)", "equivalent_wavevectors": 2, "frequency_cm-1": 16, "speed_km_per_s": 2.8, "lifetime_ps": 150, "percent_of_heat": 1.1}], "heat_capacity_weighted_anharmonic_linewidth_percent_of_frequency": 0.69, "cubic_forces_at_classical_thermal_displacements_percent_of_harmonic": 16, "four_phonon_percent_of_heat_carrying_phonons_scattering": 13, "tunnelling_percent_of_conductivity": 1}, "ground_state": {"method": "r²SCAN+rVV10", "program": "dft", "energy_above_hull_meV_per_atom": 39, "magnetic_order": "none"}, "notes_on_the_results": {"notes": ["In r²SCAN+rVV10 the crystal has no gap, or one of under 0.1 eV. Heat that electrons carry, which is most of a good metal's, is left out, and so is their scattering of phonons. In our test, InAs, InSb and black phosphorus, whose calculated gaps are under 0.1 eV, came within 13% of their measured conductivities. Cu, TiC and θ-TaN came within 15% of the lattice's part in published calculations that have that scattering, but W was 4 times as high. Al was about 2 to 3.5 times as high as published even without it. TiN, HfN, TaC and NbC, which were checked for their high values, were 4 to 9 times as high as published lattice parts.", "The conductivity would be 21% higher without four-phonon scattering, and 7% lower in the relaxation-time approximation.", "Our own correction for the longest sound waves, which phono3py's mesh samples poorly, gives 9% of the conductivity.", "By the fitted force constants, the lowest optical mode at Γ is 37 cm⁻¹, moving the atoms mostly along a, with 90% of its kinetic energy on Te (84% on Te1); and the lowest mode of the waves that double the cell, at q = (0, 1/2, 0), is 26 cm⁻¹, moving the atoms mostly along a, with 54% of its kinetic energy on Ga (24% on Ga3 and 17% on Ga2), 30% on Te (30% on Te2) and 16% on P (10% on P2). Under 40 cm⁻¹ the fit can be off by tens of cm⁻¹, and can hide a weak instability. A mode can be low because its atoms are heavy, so these shares needn't show which atom is held most loosely.", "A separate calculation of its harmonic spectrum, by frozen waves, found no imaginary mode at its own wavevectors.", "The remaining notes are on the crystal's structure and ground state.", "The ground state's bands, in r²SCAN+rVV10, touch or overlap only slightly, and that functional can close a real gap."]}, "run_times": {"this_property": ["Drawing of randomly displaced supercells: 1 s on 4 vCPUs (AMD EPYC).", "r²SCAN+rVV10 single point, 132 runs: from 12 s (33 atoms, 24 k-points) to 69 s (55 atoms, 36 k-points) on 16 vCPUs, summing to 53 min.", "phono3py and FourPhonon, phonon Boltzmann transport with three-phonon scattering and randomly sampled four-phonon processes, after a fit of force constants to given forces (11 atoms, 825 three-phonon q-points): 4.9 min on 16 vCPUs (AMD EPYC).", "Together these used 16 vCPU-hours."]}}